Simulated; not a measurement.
{"title": "Diffusion of Ge through Ni₃Si, by Ni vacancies", "series": ["Ge in silicides, on a metal's site", "Guests in Ni₃Si, on the Ni site"], "method": "Plane-wave PAW DFT in our DFT code, in a neutral periodic cell of the ideal crystal, of fixed size, at 0 K, with no zero-point energy or spin–orbit coupling. The learned potential PET-MAD-S 1.6 proposed starting structures, and gives none of the values. r²SCAN relaxed them with quicker settings: a 2×2×2 k-mesh, a smearing of 0.2 eV, coarser grids, larger cores for a host's late metals, and plane waves that fade out around 390 eV. r²SCAN's energies are single points at those structures, on a 7×7×7 mesh (interpolated from a coarser one) with that cutoff at 510 eV and a search for lower electronic and magnetic states, and are extrapolated from a smearing of 0.1 eV to none. PBEsol, RPBE and optB86b-vdW gave single points on the coarse mesh, with spin only where r²SCAN has moments and with those structures stretched to each one's own lattice, and take r²SCAN's correction for the mesh.", "search": "The potential found 13 forms and tried 53 paths between them. r²SCAN then made 10 relaxations, screened the saddles that could matter by single points, and made 8 climbing-image elastic bands, from bent starts. No saddle's vibrations were calculated. The search allows one vacancy, within 4.5 Å of the guest, and at most one host atom on a wrong site, so it leaves out clusters of vacancies. This is diffusion through the perfect lattice, while in a real film grain boundaries are often much faster.", "definitions": "The migration barrier is the highest saddle of the lowest path found on which the guest can travel without end, over the defect's lowest form. The pair has to travel as a whole, so the vacancy must also get round the guest, or leave it and come back. A binding energy is positive where the two attract. The activation energies are the highest saddle over the lone guest on its site, with and without the cost of making the vacancy, and hold at low temperature while few guests are paired. But where a vacancy costs less than the binding energy, most guests on these sites are paired in equilibrium, so the one with equilibrium vacancies counts from the pair, and equals the migration barrier. Clusters aren't allowed for. A guest that prefers another sort of site has to pay that difference too. A removed host atom goes to a reservoir at either of two limits. Each is where the host meets that pure element (face-centred cubic Ni; diamond-cubic Si) or, if that comes first, where the other element's vacancies cost nothing. Each method has its own limits, which are named as in r²SCAN. These are outer bounds, which ignore antisites, the host's other compounds and any that the guest would form. A relaxation volume is by how much the defect would swell a free crystal, and directions are on the conventional cell's three axes.", "known_errors": "Against measurements, the main method's activation energies with equilibrium vacancies, taken at a pure element's chemical potential or midway between the two and not at these records' narrower limits, were 51% off on average (2.25 eV, and at worst 101% too high, for Mo in MoSi₂) for 10 cases in TiC, ZrC, NbC, NiAl, MoSi₂, TiSi₂, CoSi₂ and TiN, and 9 were too high. That misses our mark for the values. The other functionals erred alike. The cell's size and the search's limits explain a part. The rest, which wasn't tested, is probably that real samples are off stoichiometry, and diffuse by clusters of defects or along boundaries. So diffusion in a real film may be many decades faster. The barrier wasn't checked apart from the other terms. In tests, a final mesh 1.6 times as dense moved 9 barriers by 0.01 eV on average (0.4% of their size, and 0.03 eV at most), and 21 vacancies' formation energies by 0.03 eV on average (1.4% of their size, and 0.13 eV at most). Cells of twice the size moved 14 barriers by 0.09 eV on average (3.0% of their size, and 0.39 eV at most), and 12 vacancies' formation energies by 0.07 eV on average (2.3% of their size, and 0.29 eV at most). VASP in our DFT code's place moved 7 barriers by 0.01 eV on average (0.3% of their size, and 0.02 eV at most), and 4 vacancies' formation energies by 0.01 eV on average (0.3% of their size, and 0.02 eV at most). The search can miss a lower path or form. Of 53 routes that a test searched again, twice as hard and with other potentials, 4 ended with a saddle or a resting form over 0.1 eV lower, and 2 with one that much higher, by up to 23% of the barrier. Binding energies are less sure in proportion. The denser mesh moved 7 of them by 0.03 eV on average (9% of their size, and 0.06 eV at most), and the larger cells moved 10 by 0.04 eV (10%, and 0.14 eV at most).", "doubts": ["Some of these results are doubtful; see the notes after them."], "host": {"name": "Ni₃Si", "structure": "Cu₃Au type", "space_group": "Pm-3m (221)", "r²SCAN lattice constants, Å": [3.464, 3.464, 3.464], "r²SCAN bulk modulus, GPa": 240, "supercell": "108 sites, at least 10.39 Å from their images", "formation energy, eV per atom": {"r²SCAN": -0.43, "PBEsol": -0.53, "RPBE": -0.43, "optB86b-vdW": -0.45}, "r²SCAN mean Bader charges, e": {"Ni": -0.16, "Si": 0.47}, "r²SCAN chemical potentials, in eV from the pure elements'": {"Ni-rich": {"Ni": 0.0, "Si": -1.74}, "Si-rich": {"Ni": -0.58, "Si": 0.0}}}, "values": {"migration barrier, eV": {"r²SCAN": 1.19, "PBEsol": 1.11, "RPBE": 0.96, "optB86b-vdW": 1.01}, "vacancy's formation energy, eV": {"against pure Ni": {"r²SCAN": 1.57, "PBEsol": 1.7, "RPBE": 1.43, "optB86b-vdW": 1.56}, "Ni-rich": {"r²SCAN": 1.57, "PBEsol": 1.7, "RPBE": 1.43, "optB86b-vdW": 1.56}, "Si-rich": {"r²SCAN": 0.99, "PBEsol": 1.0, "RPBE": 0.86, "optB86b-vdW": 0.96}}, "activation energy with equilibrium vacancies, eV": {"Ni-rich": {"r²SCAN": 2.38, "PBEsol": 2.49, "RPBE": 2.05, "optB86b-vdW": 2.24}, "Si-rich": {"PBEsol": 1.78, "RPBE": 1.49, "optB86b-vdW": 1.64}}, "binding energy of the lowest pair, eV": {"PBEsol": 0.32, "RPBE": 0.34, "optB86b-vdW": 0.33}, "activation energy at a fixed concentration of vacancies, eV": {"PBEsol": 0.79, "RPBE": 0.62, "optB86b-vdW": 0.68}, "r²SCAN binding energy of a pair 4.24 Å apart, partly with the quicker settings, eV": 0.01, "the path's highest hop that moves the guest": {"in which": "the guest moves 2.31 Å", "its top over the lowest pair, eV": {"r²SCAN": 0.98, "PBEsol": 0.87, "RPBE": 0.79, "optB86b-vdW": 0.81}}, "directions": "That barrier is for travel in all three dimensions."}, "rates": {"about": "Each is log₁₀ of a rate in s⁻¹, as ν exp(−E/kT) with that functional's energy. ν is 4.3 THz, the frequency in a sine-shaped well of the limiting hop's r²SCAN height, length and mass. That leaves out the entropy and the number of equivalent hops, which can add two or more decades, and an error of 0.1 eV is 0.75 decades at 400 °C.", "one pair's passages over the highest saddle": {"100 °C": {"r²SCAN": -3.4, "PBEsol": -2.3, "RPBE": -0.3, "optB86b-vdW": -1.1}, "400 °C": {"r²SCAN": 3.7, "PBEsol": 4.3, "RPBE": 5.5, "optB86b-vdW": 5.0}, "800 °C": {"r²SCAN": 7.1, "PBEsol": 7.4, "RPBE": 8.1, "optB86b-vdW": 7.9}}}, "the lowest form, in r²SCAN": {"form": "The guest is on a site of Si, 0.14 Å from its centre. Empty or shared site: Ni (2.5 Å from the guest). An atom of Si (2.6 Å from the guest) stands on a site of Ni.", "guest's nearest atoms' distances, Å": {"Ni": [2.38, 2.39, 2.42, 2.42, 2.42, 2.44, 2.46, 2.46, 2.53, 2.54], "Si": [2.61]}, "guest's Bader charge, e": 0.23, "guest's Bader volume, Å³": 12.4, "guest's moment, μB": 0.0, "relaxation volume, Å³": 1.2, "atoms around the guest (x y z from it, Å)": "Ni -0.08 1.74 -1.62; Ni 1.71 -0.02 -1.66; Ni 1.67 1.74 0.12; Ni -0.07 -1.78 -1.64; Ni -0.12 1.60 1.82; Ni 1.68 -1.78 0.12; Ni -1.82 0.00 -1.65; Ni -1.82 -1.65 0.14; Ni -0.07 -1.69 1.88; Ni 1.72 -0.02 1.86; Si -1.82 -0.04 1.87; Si -0.07 -0.02 -3.34; Si 3.40 -0.02 0.11; Si -0.07 3.44 0.12; Si -0.07 -3.49 0.12"}, "the highest saddle, in r²SCAN": {"on a hop in which": "an atom of Ni moves 2.25 Å", "that atom's nearest atoms' distances, Å": {"Si": [2.23, 2.24], "Ni": [2.36, 2.36, 2.5, 2.81, 2.83], "Ge": [2.44]}, "guest's nearest atoms' distances, Å": {"Ni": [2.37, 2.37, 2.37, 2.43, 2.44, 2.44, 2.44, 2.47], "Si": [2.64, 2.64, 2.68, 2.68]}, "guest's Bader charge, e": 0.16, "guest's Bader volume, Å³": 12.1, "guest's moment, μB": 0.0, "relaxation volume, Å³": 2.8, "atoms around the guest (x y z from it, Å)": "Ni -1.70 -0.01 1.65; Ni 1.70 -0.01 1.65; Ni 0.00 -1.63 -1.72; Ni 0.00 1.79 1.65; Ni 1.74 0.12 -1.70; Ni -1.74 0.12 -1.70; Ni 0.00 -2.35 0.67; Ni 0.00 1.82 -1.67; Si -2.02 -1.71 -0.05; Si 2.02 -1.71 -0.05; Si -1.83 1.95 -0.02; Si 1.84 1.95 -0.02; Ni 0.00 0.05 3.41; Ni 0.00 0.12 -3.46"}, "path": {"about": "Energies here are r²SCAN's with the quicker settings, over form A, which is the lowest with the final ones. These hops can be repeated without end, and each round advances the guest by 2.0 Å along [1 -1 1] on average.", "forms": {"A": {"energy, eV": 0.0, "form": "The guest is on a site of Si, 0.14 Å from its centre. Empty or shared site: Ni (2.5 Å from the guest). An atom of Si (2.6 Å from the guest) stands on a site of Ni."}, "B": {"energy, eV": 0.07, "form": "The guest is on a site of Ni, 0.07 Å from its centre. Empty site: Ni (2.4 Å from the guest)."}, "C": {"energy, eV": 0.34, "form": "The guest is on a site of Ni, 0.02 Å from its centre. Empty site: Ni (3.5 Å from the guest)."}}, "hops": [{"from": "B", "to": "C", "in which": "an atom of Ni moves 2.25 Å", "top, eV": 1.22}, {"from": "C", "to": "B", "in which": "an atom of Ni moves 2.25 Å", "top, eV": 1.22}, {"from": "B", "to": "B", "in which": "an atom of Ni moves 2.31 Å", "top, eV": 1.15}, {"from": "B", "to": "B", "in which": "the guest moves 2.31 Å", "top, eV": 0.96}]}, "notes_on_the_results": {"doubts": ["A host atom's hop limits the path, and atoms can take wrong sites well under its top. Cycles with two host atoms on wrong sites weren't tried, so the barrier is an upper bound.", "The host's atoms are arranged otherwise in the lowest pair than round the lone vacancy. The other methods take r²SCAN's choice for each, which may itself make their binding energies differ."]}, "run_times": ["r²SCAN relaxation of the perfect supercell, in our DFT code (108 atoms): 38 s on 16 vCPUs (AMD EPYC).", "r²SCAN single points at the full cutoff, on the fine mesh with a search for lower electronic states, and on the coarse mesh, in our DFT code, 12 runs (107 to 108 atoms): 39 to 80 s each on one H100.", "single points in PBEsol, RPBE, optB86b-vdW, in our DFT code, 4 runs (107 to 108 atoms): 10 to 55 s each on one H100.", "relaxations of a reference crystal or molecule in each functional, in our DFT code, 8 runs (1 to 8 atoms): 6 to 21 s each on 8 vCPUs (AMD EPYC).", "a search for forms and paths with the learned potential PET-MAD-S 1.6, which only proposes structures (107 atoms): 744 s on 8 vCPUs (AMD EPYC).", "a stretch of the search for the lowest path, which is many r²SCAN relaxations and elastic bands, in our DFT code (107 atoms): 105 s on one H100.", "a search for single sites' forms with the learned potential PET-MAD-S 1.6, which only proposes structures, 2 runs (107 to 108 atoms): 101 to 270 s each on 4 vCPUs (AMD EPYC, Intel Xeon).", "r²SCAN relaxations of one site, in our DFT code, 2 runs (107 to 108 atoms): 50 to 102 s each on 8 vCPUs (AMD EPYC, AMD EPYC 9755)."]}